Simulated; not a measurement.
{"formula": "RbGaUBr6", "space_group": "P-31c", "property": "electric field gradients and quadrupole couplings", "method": {"name": "r²SCAN+U (U = 1 eV on uranium)", "program": "dft", "known_error": "In our tests on 74 crystals, none a known magnet or with a U, 83 quadrupole couplings lay typically 10% from the measured ones, but small ones can be far off, and in four salts with nearly degenerate d orbitals Fe's Mössbauer splittings were mostly 1.6 to 3 times too large."}, "notes": ["The gradients are for atoms at rest. Vzz is the tensor's principal value of largest size. A coupling is the size of eQVzz/h, for the isotope's tabulated quadrupole moment Q (Stone, IAEA, INDC(NDS)-0833, 2021).", "Spin–orbit coupling is left out, which can move the gradients at and beside U. In our tests it moved some heavy elements' by next to nothing, and Bi's in Bi₂Se₃ by over half.", "The gradients are those of the magnetic state, whose order, uneven filling of the orbitals or slight distortion can give a site a gradient or an asymmetry that the structure's symmetry forbids. Where it makes a site's atoms differ, the largest is given. An NQR line leaves out the hyperfine field of that order, which would split it.", "The remaining notes are on the crystal's structure and ground state.", "The ground state's moments on uranium are the spins alone, without the orbital moments that spin–orbit coupling brings. The real moments on uranium, and their order, may be quite different, or they may vanish.", "In our tests on UO₂, CeO₂ and CeF₃, the gap in r²SCAN+U was about 1 to 3 eV too narrow (against the measured gaps in Chen and Kaltsoyannis, J. Phys. Chem. C 126, 11426, 2022; Lukens et al., Chemical Science, 2023; and Itoh et al., Journal of Luminescence, 2009).", "With spin–orbit coupling a gap in r²SCAN+U is usually too narrow, so it needn't be nearer the real one than the gap without.", "r²SCAN+U can choose the wrong magnetic order, or give one to a crystal that really has none."], "caution": "Some of these results are doubtful; see the notes after them.", "values": {"sites": {"Rb": {"Vzz_1e21_V_per_m2": 0.22, "asymmetry": 0.0, "isotope": "87Rb", "quadrupole_coupling_size_MHz": 0.718, "highest_NQR_line_MHz": 0.359}, "Ga": {"Vzz_1e21_V_per_m2": 0.42, "asymmetry": 0.0, "isotope": "69Ga", "quadrupole_coupling_size_MHz": 1.72, "highest_NQR_line_MHz": 0.861}, "U": {"Vzz_1e21_V_per_m2": null}, "Br": {"Vzz_1e21_V_per_m2": -8.12, "asymmetry": 0.99, "isotope": "79Br", "quadrupole_coupling_size_MHz": 60.6, "highest_NQR_line_MHz": 34.9}}}, "structure": {"cell": {"a": 7.764, "c": 14.138}, "sites": [["Rb", "2b", 0, 0, 0], ["Ga", "2c", "1/3", "2/3", 0.25], ["U", "2d", "2/3", "1/3", 0.25], ["Br", "12i", 0.029, 0.3849, 0.6354]], "relaxed_in": "r²SCAN+U (U = 1 eV on uranium)", "starting_structure": "a calculated one from the Alexandria database"}, "ground_state": {"method": "r²SCAN+U", "program": "dft", "energy_above_hull_meV_per_atom": 107, "magnetic_order": "ferromagnetic", "kind_of_order_is_decided_in_this_method": false}, "notes_on_the_results": {"notes": ["In 10²¹ V/m², Vzz comes out as +7.94 (asymmetry 0.00) at U. That isn't given as a value, since the f shell may be partly filled, and this calculation can't be relied on for which of its orbitals are filled.", "By Löwdin's projections, Br's p orbital along the axis of Vzz holds 1.85 electrons, and the two across it 1.75 each on average. These counts move charge from anions to cations, so they compare only between sites with like neighbours, and to about 0.03 electron. In our tests an imbalance of under 0.2 electron followed the gradient poorly.", "Where the asymmetry is near 1, Vzz's sign and axis say little.", "The remaining notes are on the crystal's structure and ground state.", "The magnetic order is undecided, since the lowest states are too close to rank with confidence. The spins lie 7.8 Å or more apart and hardly couple, so they would be paramagnetic at all but the lowest temperatures.", "The electrons with a U may settle in several states, and this is the lowest that a search found in this cell."]}, "run_times": {"this_property": ["r²SCAN+U single point with electric field gradients (18 atoms, 75 k-points, spin-polarised): 13 s on 16 vCPUs (AMD EPYC).", "r²SCAN+U single point (18 atoms, 75 k-points, spin-polarised): 25 s on 16 vCPUs (Intel Xeon).", "Together these used 10 vCPU-minutes."]}}